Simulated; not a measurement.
{"formula": "Ag3Au4In2", "space_group": "C2/m", "property": "Bader charges", "method": {"name": "r²SCAN, with Bader's analysis of the density", "program": "our DFT code", "known_error": "In our tests on over 100 crystals, our DFT code's and VASP's mean charges of an element differed by 0.01 e in the median, and by about 0.3 e at most, in perchlorates, where our DFT code's match a calculation with all the electrons."}, "notes": ["A Bader charge is not an oxidation state: in a salt it's usually smaller, and in an alloy it also counts how the atoms share the space.", "Our own script averages the atoms' charges, and gives any maximum of the density on a bond between two like atoms of a non-metal or metalloid to those atoms.", "Electrons between the atoms, as in an electride, count as an atom's unless the density has a maximum there.", "The values leave out spin–orbit coupling."], "values": {"mean_charges_e": {"Ag": 0.09, "Au": -0.45, "In": 0.77}, "mean_basin_volumes_Å3": {"Ag": 16.7, "Au": 20.4, "In": 16.3}}, "structure": {"cell": {"a": 9.101, "b": 4.245, "c": 8.818, "beta": 105.33}, "sites": [["Ag", "2a", 0, 0, 0], ["Ag", "4i", 0.335, 0, 0.446], ["Au", "4i", 0.003, 0, 0.3356], ["Au", "4i", 0.3346, 0, 0.1105], ["In", "4i", 0.3306, 0, 0.7771]], "relaxed_in": "r²SCAN", "starting_structure": "a calculated one from the Alexandria database"}, "ground_state": {"method": "r²SCAN", "program": "our DFT code", "energy_above_hull_meV_per_atom": 30, "magnetic_order": "none"}, "run_times": {"this_property": ["Our DFT code, r²SCAN single point with Bader charges (9 atoms, 576 k-points): 18 s on 16 vCPUs (AMD EPYC)."]}}